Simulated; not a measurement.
{"formula": "CH8AsN3O4", "space_group": "P2_1/c", "property": "spin–orbit splittings at the band edges", "method": {"name": "r²SCAN with spin–orbit coupling", "program": "dft", "known_error": "In our tests on 11 semiconductors with no atom heavier than tellurium, r²SCAN's split-off energies were typically 5% under the measured ones (in Carrier and Wei, arXiv:cond-mat/0403409), while its gaps are usually too narrow, and its spin splittings have had only one test against measurement (Sakano et al., arXiv:1205.3005)."}, "notes": ["The bands, and so the gap, were made self-consistent with spin–orbit coupling, with no atom moved.", "The crystal has an inversion, which with time reversal keeps every level twofold, so no band's spins are split.", "Coordinates of k are in the reciprocal axes of the conventional cell.", "The remaining notes are on the crystal's structure and ground state.", "In a crystal of molecules, the gap in r²SCAN+rVV10 was typically 35 to 45% narrower than by G₀W₀ in our tests."], "structure": {"cell": {"a": 5.968, "b": 13.267, "c": 7.753, "beta": 91.72}, "sites": [["C", "4e", 0.1065, 0.1197, 0.0472], ["H", "4e", 0.0887, 0.1475, 0.3025], ["H", "4e", 0.0895, 0.1032, 0.7882], ["H", "4e", 0.139, 0.6668, 0.6283], ["H", "4e", 0.1466, 0.6849, 0.318], ["H", "4e", 0.2604, 0.5369, 0.0636], ["H", "4e", 0.3862, 0.0618, 0.173], ["H", "4e", 0.3811, 0.0599, 0.9454], ["H", "4e", 0.4594, 0.2192, 0.3591], ["As", "4e", 0.4661, 0.6325, 0.8903], ["O", "4e", 0.2186, 0.5888, 0.9743], ["O", "4e", 0.3835, 0.7249, 0.7582], ["O", "4e", 0.3883, 0.0409, 0.7013], ["O", "4e", 0.368, 0.1746, 0.4384], ["N", "4e", 0.0012, 0.1465, 0.1886], ["N", "4e", 0.0095, 0.1305, 0.8917], ["N", "4e", 0.3111, 0.0797, 0.0583]], "relaxed_in": "r²SCAN+rVV10", "starting_structure": "a measured one from the Crystallography Open Database"}, "values": {"r²SCAN_gap_without_the_coupling_eV": 4.63, "r²SCAN_gap_with_the_coupling_eV": 4.63, "valence_top_at": "zone-boundary point k = (0.5, 0, 0)", "conduction_bottom_at": "Γ", "valence_spin_splitting_meV": 0, "valence_spin_splitting_coefficient_α_eV_Å": 0, "conduction_spin_splitting_meV": 0, "conduction_spin_splitting_coefficient_α_eV_Å": 0}, "ground_state": {"method": "r²SCAN+rVV10", "program": "dft", "energy_above_hull_meV_per_atom": 56, "magnetic_order": "none"}, "notes_on_the_results": {"notes": ["Without the coupling, neither edge is a threefold level that lies clear of the other bands, so no split-off energy is given.", "The remaining notes are on the crystal's structure and ground state.", "Its volume ends 6% smaller than in the measured structure from which it began. The calculation leaves out thermal and zero-point expansion."]}, "run_times": {"this_property": ["r²SCAN single point, 2 runs (68 atoms): 14 s (18 k-points) and 32 s (84 k-points) on 16 vCPUs (Intel Xeon).", "r²SCAN single point with band energies, 2 runs (68 atoms, 18 k-points): 6 s (bands at 10 k-points) and 36 s (bands at 75 k-points) on 16 vCPUs (AMD EPYC).", "r²SCAN+SOC single point with band energies (68 atoms, 18 k-points, with a search for the band edges over many further k-points): 24 s on 16 vCPUs (AMD EPYC).", "Together these used 30 vCPU-minutes."]}}